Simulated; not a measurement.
{"formula": "Li3Zr4F19", "space_group": "P-1", "property": "band gap under pressure", "method": {"name": "r²SCAN, from cells of slightly less and more volume with the shape and atoms relaxed, at 0 K", "program": "dft", "known_error": "In our tests of r²SCAN on nine mostly stiff crystals without moments, the gap's dE/d ln V was on average 1.0 eV from the measured one and its dE/dP 7 meV per GPa, though a soft crystal's error per GPa can be many times that."}, "notes": ["The remaining notes are on the crystal's structure and ground state.", "The gap of a halide in r²SCAN is typically 25 to 35% too narrow, by our tests."], "caution": "Some of these results are doubtful; see the notes after them.", "values": {"gap_slope_with_pressure_meV_per_GPa": null, "gap_slope_with_log_volume_eV": null, "least_direct_gap_slope_with_log_volume_eV": null, "hydrostatic_bulk_modulus_GPa": null}, "structure": {"cell": {"a": 5.415, "b": 10.793, "c": 12.726, "alpha": 107.3, "beta": 92.37, "gamma": 103.09}, "sites": [["Li", "2i", 0.0235, 0.3408, 0.4422], ["Li", "2i", 0.0983, 1.0018, 0.2997], ["Li", "2i", 0.2156, 0.2406, 0.9881], ["Zr", "2i", 0.1668, 0.6246, 0.1294], ["Zr", "2i", 0.3617, 0.8834, 0.8665], ["Zr", "2i", 0.3987, 0.5522, 0.7091], ["Zr", "2i", 0.4365, 0.1622, 0.5539], ["F", "2i", 0.0016, 0.7753, 0.1524], ["F", "2i", 0.0867, 0.796, 0.9399], ["F", "2i", 0.1005, 0.4852, 0.7956], ["F", "2i", 0.1354, 0.4322, 0.0037], ["F", "2i", 0.1305, 0.95, 0.7882], ["F", "2i", 0.1748, 0.5069, 0.5692], ["F", "2i", 0.1577, 0.0837, 0.6274], ["F", "2i", 0.2063, 0.1816, 0.4353], ["F", "2i", 0.2333, 0.7173, 0.718], ["F", "2i", 0.2523, 0.7498, 0.4986], ["F", "2i", 0.2892, 0.3952, 0.3531], ["F", "2i", 0.3335, 0.7484, 0.2858], ["F", "2i", 0.3557, 0.0401, 0.2059], ["F", "2i", 0.3645, 0.0693, 0.9878], ["F", "2i", 0.374, 0.9818, 0.4168], ["F", "2i", 0.3572, 0.3479, 0.6285], ["F", "2i", 0.3964, 0.5174, 0.1868], ["F", "2i", 0.4548, 0.6949, 0.0599], ["F", "2i", 0.4599, 0.2817, 0.145]], "relaxed_in": "r²SCAN", "starting_structure": "a measured one from the Crystallography Open Database"}, "ground_state": {"method": "r²SCAN", "program": "dft", "energy_above_hull_meV_per_atom": 21, "band_gap_eV": 6.59, "magnetic_order": "none"}, "notes_on_the_results": {"notes": ["Under pressure the structure rearranges, with atoms moving by up to 0.36 Å, so the numbers that follow may be far off, and don't count as results. With 2% less and more volume (steps of 0.02 in ln V), and the shape and atoms relaxed, the pressure changes by +0.44 and −0.85 GPa, which is a bulk modulus of 32.2 GPa. Each 1% of volume changes a by 0.42%, b by 0.54% and c by 0.17%, and the angles too. The r²SCAN gap changes by +2 meV when squeezed and by −15 meV when stretched. Those make no single slope. The squeezed side alone gives a dE/d ln V of −0.11 eV and the stretched side −0.73, and neither counts as a result. The least direct gap changes by +6 meV when squeezed and by −17 meV when stretched. Those make no single slope. The squeezed side alone gives a dE/d ln V of −0.31 eV and the stretched side −0.85, and neither counts as a result."]}, "run_times": {"this_property": ["r²SCAN relaxation in a fixed cell, 11 runs (52 atoms, 80 k-points): from 1.7 min to 5.2 min (both of those: 8 steps) on 16 vCPUs, summing to 33 min.", "r²SCAN single point with band energies, 3 runs (52 atoms, bands at 43 k-points): from 24 s (20 k-points) to 39 s (16 k-points) on 16 vCPUs, summing to 97 s.", "Together these used 9.3 vCPU-hours."]}}